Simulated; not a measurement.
{"formula": "PdS2", "space_group": "Pbca", "property": "phonon-limited carrier mobility", "of": {"carriers": "holes"}, "method": {"name": "An attempt at the Boltzmann equation with all phonons and electron–phonon matrix elements in PBEsol at the structure given", "program": "ABINIT 10.8.3"}, "caution": "Some of these results are doubtful; see the notes after them.", "values": {"drift_mobility_300K_cm2_per_V_s": null}, "structure": {"cell": {"a": 5.479, "b": 5.562, "c": 7.512}, "sites": [["Pd", "4a", 0, 0, 0], ["S", "8c", 0.1049, 0.1104, 0.4175]], "relaxed_in": "r²SCAN+rVV10", "starting_structure": "a measured one from the Crystallography Open Database"}, "ground_state": {"method": "r²SCAN+rVV10", "program": "our DFT code", "energy_above_hull_meV_per_atom": 0, "magnetic_order": "none"}, "notes_on_the_results": {"notes": ["No value is given, since we calculate the scattering in PBEsol, in which this crystal's valence and conduction bands overlap or lie under 0.1 eV apart, or else meet once spin–orbit coupling is added.", "The remaining notes are on the crystal's structure and ground state.", "Learned potentials relaxed some other structures of this formula and put them higher, and DFT didn't calculate them, so one may still be lower.", "In r²SCAN+rVV10, a gap as narrow as this crystal's is often half the real one, or less."], "on_the_method": {"known_error": "It leaves out defects, dopants, polarons and two-phonon scattering, and our tests, in which ten mobilities came out 0.7 to 3.2 times those measured, had no run that failed a check, as this one did."}}, "run_times": {"this_property": ["ABINIT, PBEsol search for band valleys with its ground state (12 atoms): 7.2 min on 32 vCPUs (AMD EPYC)."]}}